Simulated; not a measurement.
{"formula": "PbSe", "space_group": "Fm-3m", "property": "phonon-limited carrier mobility", "of": {"carriers": "holes"}, "method": {"name": "An attempt at the iterated Boltzmann equation with all phonons and electron–phonon matrix elements in PBEsol at the structure given, dipoles and quadrupoles included, on bands that our own script fitted to HSE06's, with spin–orbit coupling in the bands but not in the permittivities", "program": "ABINIT 10.8.3, and our DFT code for HSE06's bands"}, "notes": ["Spin–orbit coupling, which the permittivities lack, can bring the bands' edges up to about 1 eV closer with so heavy an element, so the electronic permittivity may be too low.", "The remaining notes are on the crystal's structure and ground state.", "Without spin–orbit coupling, the gap in r²SCAN+rVV10 of a compound of Pb, Bi or Po can be far wider than the real one, as it is in PbTe and Bi₂Te₃.", "With spin–orbit coupling a gap in r²SCAN+rVV10 is usually too narrow, so it needn't be nearer the real one than the gap without."], "caution": "Some of these results are doubtful; see the notes after them.", "structure": {"cell": {"a": 6.14}, "sites": [["Pb", "4a", 0, 0, 0], ["Se", "4b", 0.5, 0.5, 0.5]], "relaxed_in": "r²SCAN+rVV10", "starting_structure": "a measured one from the Crystallography Open Database"}, "values": {"drift_mobility_300K_cm2_per_V_s": null}, "measured": ["The measured hole mass is 0.034 ± 0.007 mₑ, the transverse mass, at 4 K (quoted by Egerton, thesis, 1968).", "The measured static permittivity is 210 (quoted by Weerdenburg et al., The Journal of Physical Chemistry C, 2024).", "The measured electronic permittivity is 23, from the refractive index (quoted by Egerton, thesis, 1968).", "The measured hole mobility is 930 cm²/(V s), at 295 K, by the Hall effect, on a single crystal (quoted by Egerton, thesis, 1968).", "A static permittivity can change greatly with temperature where a phonon is soft.", "Defects scatter too, so a real sample's value tends to lie below a perfect crystal's."], "ground_state": {"method": "r²SCAN+rVV10", "program": "our DFT code", "energy_above_hull_meV_per_atom": 0, "magnetic_order": "none"}, "notes_on_the_results": {"notes": ["No value is given, since our fit of PBEsol's bands to HSE06's misses some of HSE06's levels near the edge by too much. The valleys that are named are PBEsol's, so their places and number may be wrong, above all if it inverts the bands.", "The run's numbers follow all the same, and may be far off. Its mobility at 300 K came out at 1,100 cm²/(V s).", "The holes lie in four valleys at L. The band's next maximum is 0.49 eV further from the gap, in twelve valleys near k = (0.4, 0.4, 0) in the cell's reciprocal vectors. The valleys' places and number are PBEsol's.", "Averaged over the holes at 300 K, their conductivity mass is 0.11 mₑ and their density-of-states mass, for all the valleys together, 0.39 mₑ. The mobility and that conductivity mass imply that they lose their momentum every 71 fs.", "With PBEsol's gap widened by 0.01 eV, and without spin–orbit coupling, the electronic permittivity is 21.6 and the static one 187.9. The difference between their inverses, 0.041, and the polar phonons' energy set how strongly those of long wavelength scatter. The highest phonon has 18 meV. At shorter wavelengths the scattering keeps more of PBEsol's own screening.", "With a third as many wavevectors for the carriers, the mobility is 37% higher, so the value isn't converged.", "The remaining notes are on the crystal's structure and ground state.", "An estimate puts this formula's other structure higher. It rests on a stored DFT result in our DFT code's r²SCAN+rVV10."], "on_the_method": {"known_error": "It leaves out defects, dopants, polarons and two-phonon scattering, and our tests, in which ten mobilities came out 0.7 to 3.2 times those measured, had no run that failed a check, as this one did."}}, "run_times": {"this_property": ["ABINIT, PBEsol search for band valleys with its ground state (2 atoms, bands with spin–orbit coupling): 89 s on 32 vCPUs (Intel Xeon).", "ABINIT, PBEsol DFPT electron–phonon coupling with its ground state and iterative Boltzmann mobilities (2 atoms, 4×4×4 q-mesh, k-meshes up to 90×90×90 near the band edge, bands with spin–orbit coupling): 18 min on 32 vCPUs (AMD EPYC)."]}}